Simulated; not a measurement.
{"formula": "NaCuTiS3", "space_group": "Pnma", "property": "Seebeck coefficient against doping and temperature", "of": {"carriers": "holes"}, "method": {"name": "Boltzmann equation at a constant relaxation time, on HSE06's bands with spin–orbit coupling, as our own script fitted them to its levels and r²SCAN's", "program": "The DFT code and BoltzTraP2 26.3.1", "known_error": "In our tests on 16 doped crystals with gaps under 1 eV in r²SCAN, it missed 66 measured coefficients by 20 μV/K in the median, and nine in ten by under 70. Our checks add no k-points between the lines that a note describes, so a value can occasionally be off by several times what they show, above all where many bands cross near an edge, as in a supercell."}, "notes": ["Each mass is that of one parabolic band with as many holes and the same conductivity or Seebeck coefficient. Those are of the holes alone, and count the undoped crystal's own among them.", "While one sign of carrier conducts, the coefficient depends on how the relaxation time changes with energy, and not on its length. The second set of values has scattering in proportion to the density of states, which in doped crystals missed measurements by more, nearly always falling short, and sometimes had the wrong sign.", "The highest power factor is sought among the dopings of 10¹⁷ to 10²¹ per cm³ that give the coefficient the carriers' own sign, and leave the Fermi level within 0.5 eV of the gap.", "Doping only moves the Fermi level in the static crystal's bands, which is crude at 10²¹ per cm³. Phonon drag and polarons are left out, and whether the crystal can be so doped or so heated isn't calculated.", "The remaining notes are on the crystal's structure and ground state.", "r²SCAN puts Cu's and Ag's filled d levels too high, so such a compound's gap is typically 0.6 to 1.1 eV too narrow, and can close."], "caution": "Some of these results are doubtful; see the notes after them.", "structure": {"cell": {"a": 12.886, "b": 3.572, "c": 9.587}, "sites": [["Na", "4c", 0.234, 0.25, 0.0421], ["Cu", "4c", 0.4885, 0.25, 0.5947], ["Ti", "4c", 0.0116, 0.25, 0.3258], ["S", "4c", 0.0948, 0.25, 0.5653], ["S", "4c", 0.3665, 0.25, 0.761], ["S", "4c", 0.401, 0.25, 0.3728]], "relaxed_in": "r²SCAN", "starting_structure": "a calculated one from the Materials Project"}, "values": {"net_doping_per_cm3": [1e+18, 1e+19, 1e+20, 1e+21], "seebeck_coefficient_microvolt_per_K": {"300 K": [562, 365, 173, 22], "600 K": [628, 431, 234, 61], "900 K": [385, 464, 274, 99]}, "seebeck_coefficient_with_scattering_by_density_of_states_microvolt_per_K": {"300 K": [528, 332, 153, 4], "600 K": [604, 406, 211, 28], "900 K": [452, 437, 244, 58]}, "seebeck_coefficient_by_axis_microvolt_per_K": {"a": {"300 K": [null, null, null, null], "600 K": [null, null, null, null], "900 K": [null, null, null, null]}, "b": {"300 K": [562, 365, 174, 27], "600 K": [629, 432, 235, 57], "900 K": [346, 461, 272, 90]}, "c": {"300 K": [565, 367, 174, 2], "600 K": [627, 429, 231, 75], "900 K": [581, 476, 282, 129]}}, "conductivity_over_relaxation_time_1e18_per_ohm_m_s": {"300 K": [0.034, 0.34, 3.3, 23], "600 K": [0.03, 0.3, 3.0, 22], "900 K": [0.049, 0.27, 2.6, 21]}, "conductivity_over_relaxation_time_by_axis_1e18_per_ohm_m_s": {"a": {"300 K": [null, null, null, null], "600 K": [null, null, null, null], "900 K": [null, null, null, null]}, "b": {"300 K": [0.078, 0.78, 7.6, 57], "600 K": [0.071, 0.7, 6.9, 53], "900 K": [0.12, 0.64, 6.1, 48]}, "c": {"300 K": [0.022, 0.22, 2.2, 13], "600 K": [0.02, 0.2, 2.0, 14], "900 K": [0.028, 0.18, 1.8, 15]}}, "undoped_seebeck_coefficient_microvolt_per_K": {"600 K": 198, "900 K": 130}, "undoped_seebeck_coefficient_with_scattering_by_density_of_states_microvolt_per_K": {"600 K": 449, "900 K": 277}, "undoped_seebeck_coefficient_by_axis_microvolt_per_K": {"a": {"600 K": -723, "900 K": null}, "b": {"600 K": 123, "900 K": 70}, "c": {"600 K": 721, "900 K": 523}}, "undoped_conductivity_over_relaxation_time_1e18_per_ohm_m_s": {"600 K": 0.0012, "900 K": 0.039}, "undoped_conductivity_over_relaxation_time_by_axis_1e18_per_ohm_m_s": {"a": {"600 K": 7.1e-05, "900 K": null}, "b": {"600 K": 0.0029, "900 K": 0.096}, "c": {"600 K": 0.00054, "900 K": 0.018}}, "undoped_carriers_of_each_sign_per_cm3": {"600 K": 2.3e+16, "900 K": 8.7e+17}, "fermi_level_below_the_valence_band_top_eV": {"300 K": [-0.11, -0.05, 0.03, 0.22], "600 K": [-0.26, -0.14, -0.02, 0.21], "900 K": [-0.41, -0.26, -0.07, 0.19]}, "conductivity_mass_in_electron_masses": {"300 K": [0.83, 0.84, 0.86, 1.2], "600 K": [0.93, 0.93, 0.95, 1.3], "900 K": [1.0, 1.0, 1.1, 1.3]}, "seebeck_mass_in_electron_masses": {"300 K": [1.7, 1.7, 1.6, 0.74], "600 K": [1.4, 1.4, 1.4, 1.0], "900 K": [1.3, 1.3, 1.3, 1.2]}, "highest_power_factor_over_relaxation_time_1e10_W_per_m_K2_s": {"300 K": 9.9, "600 K": 18, "900 K": 25}, "doping_at_that_power_factor_per_cm3": {"300 K": 1e+20, "600 K": 2e+20, "900 K": 3e+20}, "seebeck_coefficient_at_that_power_factor_microvolt_per_K": {"300 K": 161, "600 K": 176, "900 K": 172}, "gap_of_these_bands_eV": 0.96}, "ground_state": {"method": "r²SCAN", "program": "dft", "energy_above_hull_meV_per_atom": 0, "magnetic_order": "none"}, "notes_on_the_results": {"notes": ["The bands are r²SCAN's, corrected by a fit to HSE06's own levels at 36 k-points. Near the edges the fit misses a point that is left out of it by about 2 meV, on average.", "The bands have a gap of 0.96 eV, against a gap of 0.29 eV in r²SCAN with spin–orbit coupling. HSE06 was made self-consistent on a thin k-mesh, which can widen a narrow gap by about 0.05 eV.", "The sums count the calculated bands' states within 1.2 eV of the band edges, with BoltzTraP2's limit on the Fermi function's argument (fd._FD_XMAX) set to 60. For the second set, our script finds the mean squared velocity at each energy in bins of 0.005 meV, on up to eight randomly shifted k-meshes.", "BoltzTraP2 interpolated the bands from 486 k-points that symmetry leaves distinct, and misses further points near the edges by about 1 meV. The crystal's lattice planes lie up to 12.9 Å apart, so each k-point near a band edge was put on a line of 16 across the zone, at right angles to those planes. As a check, the sums were repeated with lines of half as many, and with a Fourier series that is smoother from one line to the next, each time with other random shifts. That changes the given tables of Seebeck coefficients and conductivities by 5% or less, with a coefficient's size taken as at least 86 μV/K and at most 500. Any that it changes by over 5%, or doesn't give, is null, as is an axis's coefficient wherever its conductivity is. So is any mass or power factor that rests on one, or itself changes by over 10%, or whose best doping isn't settled. The values along an axis are null wherever it conducts under 2% as well as the best, since the fit's errors of a few meV can exceed the bands' own dispersion along it.", "The undoped crystal's own electrons and holes change the coefficient by 10 μV/K or more up to 10¹⁸ per cm³ at 900 K, and the second set's often at heavier doping and lower temperature too. Those values hang on the gap, and on giving electrons and holes the same relaxation time.", "The undoped values hang on the gap, and the coefficient above all on the assumption that electrons and holes have the same relaxation time. At 600 K they hold only for a perfect crystal, since a real one's defects can outnumber so few carriers. At 300 K so few carriers cross the gap that they aren't given.", "The values without an axis are for grains of all orientations side by side. It can conduct under 5% as well along a as it does at best, so the coefficient there is of little use, and a few carriers of the other sign can set it."]}, "run_times": {"this_property": ["r²SCAN+SOC single point with band energies, 7 runs (24 atoms, 48 k-points): from 15 s (bands at 7 k-points) to 62 s (bands at 45 k-points) on 16 vCPUs, summing to 4.1 min.", "Gaussian-process model of a hybrid's correction to the bands, 3 runs: 1 to 2 s each on 4 vCPUs (Intel Xeon), summing to 4 s.", "HSE06+SOC single point with band energies, 5 runs (24 atoms, 10 k-points, bands at 6 k-points, light settings): 86 s to 3.6 min each on 32 vCPUs (Intel Xeon), summing to 11 min.", "r²SCAN+SOC single point with band energies, 5 runs (24 atoms, 48 k-points): from 78 s to 4.4 min (both of those: bands at 64 k-points) on 16 vCPUs (Intel Xeon), summing to 13 min.", "BoltzTraP2, band interpolation and Boltzmann transport, 3 runs (24 atoms, 22 bands): from 27 s to 33 s (both of those: 486 irreducible k-points) on 4 vCPUs (Intel Xeon), summing to 91 s.", "Together these used 11 vCPU-hours."]}}